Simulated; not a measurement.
{"formula": "CsMgP", "space_group": "P4/nmm", "property": "Bader charges", "method": {"name": "r²SCAN+rVV10, with Bader's analysis of the density", "program": "our DFT code", "known_error": "In our tests on over 100 crystals, our DFT code's and VASP's mean charges of an element differed by 0.01 e in the median, and by about 0.3 e at most, in perchlorates, where our DFT code's match a calculation with all the electrons."}, "notes": ["A Bader charge is not an oxidation state: in a salt it's usually smaller, and in an alloy it also counts how the atoms share the space.", "Our own script averages the atoms' charges, and gives any maximum of the density on a bond between two like atoms of a non-metal or metalloid to those atoms.", "The remaining notes are on the crystal's structure and ground state.", "The gap in r²SCAN+rVV10 is typically 20 to 30% too narrow, by our tests."], "caution": "The crystal's structure or ground state is in some doubt; see the notes after the results.", "structure": {"origin_choice": 2, "cell": {"a": 4.502, "c": 8.407}, "sites": [["Cs", "2c", 0.25, 0.25, 0.3592], ["Mg", "2a", 0.75, 0.25, 0], ["P", "2c", 0.25, 0.25, 0.8369]], "relaxed_in": "r²SCAN+rVV10", "starting_structure": "a calculated one, made by putting other elements into a structure from the Materials Project or the Crystallography Open Database and relaxing it with the learned potential PET-OMat"}, "values": {"mean_charges_e": {"Cs": 0.68, "Mg": 1.6, "P": -2.28}, "mean_basin_volumes_Å3": {"Cs": 36.7, "Mg": 6.7, "P": 41.8}}, "ground_state": {"method": "r²SCAN+rVV10", "program": "our DFT code", "energy_above_hull_meV_per_atom": 0, "magnetic_order": "none"}, "notes_on_the_results": {"notes": ["The remaining notes are on the crystal's structure and ground state.", "The crystal's strongest bonds, judged by their lengths, formed layers before its relaxation, and now form a three-dimensional network."]}, "run_times": {"this_property": ["Our DFT code, r²SCAN+rVV10 single point with Bader charges (6 atoms, 216 k-points): 12 s on 4 vCPUs (Intel Xeon)."]}}